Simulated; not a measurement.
{"formula": "Pd3CuAu2", "space_group": "Cmmm", "property": "Mössbauer parameters", "of": {"nucleus": "197Au"}, "method": {"name": "r²SCAN", "program": "dft", "known_error": "Those of linear gold(I) were 11 to 38% too small, and those of square-planar gold(III) up to 1.9 mm/s off, most of all where the measured one is near zero."}, "notes": ["Spin–orbit coupling is left out, which can move the gradients at and beside Au. In our tests it moved some heavy elements' by next to nothing, and Bi's in Bi₂Se₃ by over half."], "caution": "Some of these results are doubtful; see the notes after them.", "structure": {"cell": {"a": 3.969, "b": 11.949, "c": 7.712}, "sites": [["Pd", "4k", 0, 0, 0.2412], ["Pd", "8n", 0, 0.3298, 0.2325], ["Cu", "4i", 0, 0.1669, 0], ["Au", "2b", 0.5, 0, 0], ["Au", "2c", 0.5, 0, 0.5], ["Au", "4j", 0, 0.1672, 0.5]], "relaxed_in": "r²SCAN", "starting_structure": "a calculated one from the Alexandria database"}, "values": {"sites": {"Au1": {"isomer_shift_mm_per_s": null, "quadrupole_splitting_mm_per_s": -0.45, "Vzz_1e21_V_per_m2": -3.9, "asymmetry": 0.78, "Vzz_axis": "along c"}, "Au2": {"isomer_shift_mm_per_s": null, "quadrupole_splitting_mm_per_s": -0.22, "Vzz_1e21_V_per_m2": -2.08, "asymmetry": 0.35, "Vzz_axis": "along a"}, "Au3": {"isomer_shift_mm_per_s": null, "quadrupole_splitting_mm_per_s": 0.11}}}, "ground_state": {"method": "r²SCAN", "program": "dft", "energy_above_hull_meV_per_atom": 22, "magnetic_order": "none"}, "notes_on_the_results": {"notes": ["The parameters are for atoms at rest. Velocities are for the γ ray of 77.3 keV. The splitting has the sign of eQVzz, for the ground level's tabulated quadrupole moment Q of +547 mb (Stone, IAEA, INDC(NDS)-0833, 2021). A site's number counts its element's sites in the structure's order.", "At Au1 the isomer shift comes out as +1.68 mm/s.", "At Au1, a coarser mesh of k-points changes the quadrupole splitting by 0.04 mm/s.", "At Au2 the isomer shift comes out as +0.35 mm/s.", "At Au2, a coarser mesh of k-points changes the quadrupole splitting by 0.04 mm/s.", "At Au3 the isomer shift comes out as +0.37 mm/s.", "At Au3, a coarser mesh of k-points changes the quadrupole splitting by 0.04 mm/s.", "So its gradient, in 10²¹ V/m², isn't given as a value: Vzz = +0.97 along a and η = 0.75.", "By Löwdin's projections in the DFT code, Au1's d orbitals hold 9.71 electrons, and dxy + dx²−y² − (dxz + dyz)/2 − dz² is −0.01, with z along the axis of Vzz; Au2's d orbitals hold 9.73 electrons, and dxy + dx²−y² − (dxz + dyz)/2 − dz² is +0.02, with z along the axis of Vzz; Au3's d orbitals hold 9.72 electrons, and dxy + dx²−y² − (dxz + dyz)/2 − dz² is 0.00, with z along the axis of Vzz. These counts move charge from anions to cations, so they compare only between sites with like neighbours, and to about 0.03 electron. A positive imbalance makes Vzz more positive, but uneven p orbitals, which aren't counted, often outweigh it.", "The isomer shift is against a source in Pt, from the density at the nucleus by a straight line that is fitted to the measured shifts of 12 sites. It misses those by nearly a fifth of their range, so the shift isn't given as a value."]}, "run_times": {"this_property": ["r²SCAN single point with electric field gradients (12 atoms, 1,120 k-points): 2.5 min on 4 vCPUs (Intel Xeon).", "r²SCAN single point with electric field gradients on a coarser k-mesh as a check (12 atoms, 540 k-points): 92 s on 4 vCPUs (Intel Xeon).", "r²SCAN single point (12 atoms, 540 k-points): 26 s on 16 vCPUs (AMD EPYC).", "Together these used 23 vCPU-minutes."]}}